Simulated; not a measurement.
{"formula": "CaTi2F10", "space_group": "C2", "property": "relaxed structure and formation energy", "method": {"name": "r²SCAN", "program": "dft", "known_error": "On oxides and halides in our tests, it missed measured formation enthalpies by 0.07 eV per atom and volumes by 1% on average. Its competing phases and elements may have used one too. Put on one zero, their energies agreed within 0.13 meV per atom in nine of ten, but about one magnetic run in fifty ended in another state."}, "notes": ["The hull is built from a list of measured and predicted phases of these elements, in the same method. Most of those were relaxed by a learned potential and then loosely by DFT, which in a few left the potential's cell as it was.", "In our tests the cohesive energies of 22 transition metals missed by 0.4 eV per atom on average, and a compound carries its elements' errors in proportion.", "A label such as F1 counts that element's sites, in the structure's order.", "The formation energy is relative to fcc Ca, ω-Ti (lower in r²SCAN than its usual form) and F₂ molecules.", "The relaxed crystal is itself among the listed phases, one from the Materials Project.", "The gap of a halide in r²SCAN is typically 25 to 35% too narrow, by our tests."], "values": {"formation_energy_eV_per_atom": -3.773, "energy_above_hull_meV_per_atom": 38, "cohesive_energy_eV_per_atom": 5.33, "band_gap_eV": 4.89, "gap_is_direct": false, "least_direct_gap_eV": 4.91, "density_g_per_cm3": 2.65, "volume_Å3_per_atom": 15.73, "magnetic_order": "none", "dimensions_of_bonding": 3, "is_polar": true, "nearest_neighbours_Å": {"Ti–F": 1.77, "Ca–F": 2.23}, "neighbours": {"Ca": "7 F (6 at 2.23 to 2.33 and 1 at 2.61 Å) [distorted CaF₇ pentagonal bipyramid]", "Ti": "6 F at 1.77 to 2.00 Å [TiF₆ octahedron, uneven bonds, angles 79 to 98°]", "F1": "2 Ti at 2.00 Å (157° apart) and 1 Ca at 2.61 Å", "F2": "2 Ti at 1.93 Å (164° apart)", "F3, F4 and F6": "1 Ti at 1.85 to 1.89 Å and 1 Ca at 2.23 to 2.33 Å", "F5": "1 Ti at 1.77 Å"}, "shortest_distances_of_other_pairs_Å": {"Ca–Ti": 3.6, "Ti–Ti": 3.83}, "lowest_mixture_of_other_formulas": [{"formula": "CaTiF6", "space_group": "R-3", "share_of_atoms": 0.615, "formation_energy_eV_per_atom": -3.914, "structure_is_from": "the Materials Project"}, {"formula": "TiF4", "space_group": "Pnma", "share_of_atoms": 0.385, "formation_energy_eV_per_atom": -3.623, "structure_is_from": "the Materials Project"}], "energy_above_that_mixture_meV_per_atom": 29}, "structure": {"cell": {"a": 9.067, "b": 6.547, "c": 7.738, "beta": 117.09}, "sites": [["Ca", "2a", 0, 0, 0], ["Ti", "4c", 0.0096, 0.4609, 0.258], ["F", "2a", 0, 0.3993, 0], ["F", "2b", 0, 0.5029, 0.5], ["F", "4c", 0.0189, 0.7309, 0.1954], ["F", "4c", 0.0181, 0.181, 0.7515], ["F", "4c", 0.2275, 0.44, 0.3844], ["F", "4c", 0.2238, 0.4902, 0.862]], "relaxed_in": "r²SCAN", "before_relaxation": {"source": "a calculated one from the Materials Project", "space_group": "C2", "cell": {"a": 9.117, "b": 6.626, "c": 7.795, "beta": 115.59}, "sites": [["Ca", "2a", 0, 0, 0], ["Ti", "4c", 0.0066, 0.4594, 0.2566], ["F", "2a", 0, 0.3891, 0], ["F", "2b", 0, 0.5114, 0.5], ["F", "4c", 0.0107, 0.73, 0.1918], ["F", "4c", 0.0151, 0.1795, 0.7418], ["F", "4c", 0.2237, 0.4427, 0.3676], ["F", "4c", 0.2259, 0.4794, 0.8643]]}}, "notes_on_the_results": {"notes": ["DFT reaches this structure both by itself and after a learned potential has taken the relaxation's first steps. No distortion of lower symmetry was looked for, except any that an order of spins or orbitals brings, so the crystal may be unstable against one.", "Through its 7 F, Ca shares edges with 2 Ti, and corners with 4 Ti. Through its 6 F, Ti shares an edge with 1 Ca, and corners with 2 Ca and 2 Ti (Ti–F–Ti 157 to 164°).", "The crystal lies 38 meV per atom above another structure of this formula, one from our own calculations in space group Pban. That structure has a formation energy of −3.811 eV per atom and 15.0 Å³ per atom, and is listed with 26 atoms in its primitive cell. On its own mesh of k-points, that structure's gap is 4.8 eV in r²SCAN.", "No moments survive from a start with parallel spins.", "The band gap is indirect, from Γ to the zone-boundary point k = (0.5, 0.5, 0). The least direct gap lies at Γ. Here k is in the reciprocal axes of the conventional cell."]}, "run_times": {"relaxation_and_ground_state": ["The learned potential PET-MAD, first guess at the structure, which DFT may not use (13 atoms): 14 s on 4 vCPUs (AMD EPYC).", "r²SCAN single point, 3 runs (13 atoms): from 17 s (48 k-points, spin-polarised) to 34 s (192 k-points) on 4 vCPUs (AMD EPYC), summing to 75 s.", "r²SCAN relaxation, 2 runs (13 atoms): 19 s (32 k-points, 7 steps) and 20 s (48 k-points, 6 steps) on 4 vCPUs (AMD EPYC).", "r²SCAN single point with band energies (13 atoms, 48 k-points, bands at 109 k-points): 14 s on 16 vCPUs (AMD EPYC).", "r²SCAN single point with band energies (13 atoms, 48 k-points, bands at 21 k-points): 16 s on 4 vCPUs (AMD EPYC).", "Together these used 13 vCPU-minutes."]}}